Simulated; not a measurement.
{"formula": "VTeSe4", "space_group": "P-1", "property": "orbital make-up of the electronic states", "method": {"name": "r²SCAN+rVV10, with Löwdin's projections of the states", "program": "our DFT code", "known_error": "In our tests on 61 crystals, our DFT code and VASP agreed within 0.05 eV on a centre and 1 point on a share nine times in ten, but another choice of orbitals often changes a share by 10 to 60% of itself, and typically moves a centre by 0.1 eV, or by 0.3 for an early metal's d and 0.7 for a metal's p."}, "notes": ["Our DFT code projects the states on free atoms' orbitals, made orthogonal by Löwdin's method, and our own script averages over energy, so counts and shares are approximate.", "A shell's centre is the mean energy of the middle 80% of its filled states, over all its element's atoms, and its marks are the means around their 10% and 90% points. Its count includes its share of the bonds, so a formally empty shell has one too.", "Energies are from the Fermi level, and states are counted down to −17 eV. A shell may have gaps between its marks, so its centre is a mean and needn't be a level. Weight in a distant band can pull a mark far out, and the centre too.", "Densities of states are of both spins, and are converged to about 5%, except beside narrow peaks and in dips. Those at the Fermi level are averaged over about 0.1 eV, so beside a steep edge they take in its tail.", "The rest of the states lies in shells that aren't named, such as most elements' outer s, or in no orbital, as between the atoms. Most metals' empty p shells aren't projected on, so their neighbours' counts and shares take in part of that weight.", "These states are calculated without spin–orbit coupling, which would split Se 4p and Te 5p.", "The remaining notes are on the crystal's structure and ground state.", "Without a U, r²SCAN+rVV10 can turn an insulating sulfide or selenide with moments into a metal, as r²SCAN did GaV₄S₈ in our tests, though most such metals had no gap in HSE06 either.", "r²SCAN+rVV10 can give a metal moments that are too large, or that the real one lacks, and can choose the wrong order."], "structure": {"cell": {"a": 6.423, "b": 6.941, "c": 7.3, "alpha": 100.9, "beta": 103.66, "gamma": 102.07}, "sites": [["V", "2i", 0.2741, 0.5038, 0.4982], ["Te", "2i", 0.198, 0.9537, 0.0549], ["Se", "2i", 0.032, 0.3871, 0.7249], ["Se", "2i", 0.0946, 0.7892, 0.6069], ["Se", "2i", 0.3965, 0.393, 0.1987], ["Se", "2i", 0.4658, 0.2463, 0.6059]], "relaxed_in": "r²SCAN+rVV10", "starting_structure": "a calculated one from the Alexandria database"}, "values": {"filled_shells": {"V 3d": {"electrons_per_atom": 3.8, "centre_eV": -2.36, "lower_mark_eV": -6.3, "upper_mark_eV": -0.8}, "Te 5s": {"electrons_per_atom": 1.9, "centre_eV": -10.93, "lower_mark_eV": -13.0, "upper_mark_eV": -7.5}, "Te 5p": {"electrons_per_atom": 4.1, "centre_eV": -2.43, "lower_mark_eV": -6.3, "upper_mark_eV": -0.5}, "Se 4p": {"electrons_per_atom": 4.2, "centre_eV": -3.52, "lower_mark_eV": -6.4, "upper_mark_eV": -1.2}}, "states_at_the_fermi_level_per_eV_per_atom": 0.21, "mean_states_per_eV_per_atom_in_ranges_from_the_fermi_level": {"−1.5 to 0 eV": 0.58, "−0.3 to 0 eV": 0.29, "0 to 0.3 eV": 0.26, "0 to 1.5 eV": 0.42}, "shares_at_the_fermi_level_percent": {"Se 4p": 42, "Te 5p": 33, "V 3d": 21, "the rest": 4}, "states_at_the_fermi_level_per_eV_per_atom_of_its_element": {"V 3d": 0.27, "Te 5s": 0.005, "Te 5p": 0.41, "Se 4p": 0.13}}, "ground_state": {"method": "r²SCAN+rVV10", "program": "our DFT code", "energy_above_hull_meV_per_atom": 79, "magnetic_order": "antiferromagnetic"}, "notes_on_the_results": {"notes": ["Within 1.5 eV of the Fermi level the density of states, per eV and atom and averaged over about 0.1 eV, is highest (0.87) at the lower end of that range. Within 1.5 eV of the Fermi level it is lowest (0.16) at +0.35 eV."]}, "run_times": {"this_property": ["Our DFT code, r²SCAN+rVV10 single point with density of states (24 atoms, 120 k-points, 528-point k-mesh for the density of states, spin-polarised): 12 min on 16 vCPUs (AMD EPYC)."]}}